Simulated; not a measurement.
{"formula": "Ga2AlSb3", "space_group": "I-4m2", "property": "point defect", "of": {"defect": "Sb vacancy", "site": ["Sb", "2c", 0, 0.5, 0.25]}, "method": {"name": "HSE06 supercell at one k-point, with the atoms held where r²SCAN+rVV10 left them after a search in PBEsol, and corrected for its size", "program": "VASP 6.6.1, with our DFT code for the band gap and the permittivities, our DFT code for the step to the valence-band top, and pydefect 0.10.1 for the correction", "known_error": "Seven anion vacancies' levels were 0.5 eV from measured ones on average. Any check of this hybrid's levels against measurement, here or in the notes, used r²SCAN's step from the supercell's highest filled level to the valence-band top. None was repeated with the hybrid's own step, which is used here. That step is calculated in our DFT code, and is taken to be the same in VASP."}, "notes": ["Charges from +3 to −3 were calculated, in a supercell of 54 atoms whose images lie 13.0 Å apart. There, at one mean-value k-point, away from Γ, VASP relaxed 20 defect structures with PBEsol, and then, with r²SCAN+rVV10, the best at each charge that the defect held. A relaxation stops, often at its first step in the second functional, once it is predicted to gain under 4 meV more in the first or 8 meV in the second, and that gain is counted. One that runs out of steps may have up to 50 meV left. The size correction (after Kumagai and Oba) uses a static permittivity of 14.3 to 14.4 by axis. Of two sites it is on the one that is lowest at a charge of +3, by 0.06 eV in PBEsol. Its other charges were started only there, and on another site its levels may differ.", "The remaining notes are on the crystal's structure and ground state.", "Without spin–orbit coupling, a narrow gap in r²SCAN+rVV10 of a compound of Sb, Te, Hg or Tl can be too wide as well as too narrow.", "With spin–orbit coupling a gap in r²SCAN+rVV10 is usually too narrow, so it needn't be nearer the real one than the gap without."], "caution": "Some of these results are doubtful; see the notes after them.", "values": {"host_band_gap_eV": 1.18, "stable_charges": [1, -1, -3], "further_charges_may_be_stable": true, "transition_levels": [{"charges": "+1/-1", "above_valence_band_eV": 0.47, "below_conduction_band_eV": 0.71}, {"charges": "-1/-3", "above_valence_band_eV": null, "below_conduction_band_eV": null}]}, "structure": {"cell": {"a": 4.329, "c": 18.37}, "sites": [["Ga", "4e", 0, 0, 0.3328], ["Al", "2a", 0, 0, 0], ["Sb", "2c", 0, 0.5, 0.25], ["Sb", "4f", 0, 0.5, 0.584]], "relaxed_in": "r²SCAN+rVV10", "starting_structure": "a guess, made by putting other elements into another crystal's structure, and relaxing or resizing it with learned potentials"}, "ground_state": {"method": "r²SCAN+rVV10", "program": "our DFT code", "energy_above_hull_meV_per_atom": 3, "magnetic_order": "none"}, "notes_on_the_results": {"notes": ["VASP then ran HSE06 on five of the defect's structures and on the perfect cell, with the atoms held. Those are the states that were stable in r²SCAN or might become so, and the hybrid hasn't tested any other charge. The valence-band top is the perfect cell's highest level, moved by HSE06's own step from its k-point to the true top, and the gap of 1.2 eV is HSE06's by our DFT code. These values leave out spin–orbit coupling, which narrows the ground state's gap by 0.21 eV. The step from the perfect cell's highest filled level to the valence-band top is 0.18 eV, by two HSE06 runs in our DFT code on r²SCAN+rVV10's structures: the perfect supercell at its one k-point, and the crystal's own cell on a k-mesh. Having only one k-point shifts that level, usually downwards through the exact exchange, and counting the step from it cancels that error.", "As the Fermi level rises through the gap, the defect's charge seems to go from +1 to −1, then −3. (+1/−1) lies 0.47 eV above the valence-band top and 0.71 eV below the conduction-band bottom. It takes more than one electron at once, but there the charge 0 lies 0.03 eV higher, so near that a negative U isn't shown. A charge between −1 and −3 may be stable too.", "At a charge of +1, its 4 nearest Ga (at first 2.65 Å away) move by up to 0.5 Å outwards and 0.4 Å inwards. At a charge of −1, its 4 nearest Ga (at first 2.65 Å away) move by up to 0.2 Å outwards and 0.8 Å inwards. At a charge of −3, its 4 nearest Ga (at first 2.65 Å away) move about 0.8 Å inwards.", "That near the conduction-band bottom, and at so high a charge, (−1/−3) may not lie in the gap at all, given the error of the correction for the cell's size.", "The study in r²SCAN has these doubts, which the hybrid hasn't tested. A separate search, for the crystal's doping limits, found this defect lower, with a formation energy at the valence-band top of 4.36 eV at a charge of −3, though perhaps on another site. So a stable charge or a level may be missing or wrong here.", "At some charges this defect may have a lower structure than the one that is described here, on this site or another. So the values that this is likeliest to change aren't given, and the others are for the structures that were found."]}, "run_times": {"this_property": ["Our DFT code, r²SCAN single point, 2 runs (6 atoms): 6 s (64 k-points) and 9 s (243 k-points) on 4 vCPUs (AMD EPYC).", "Our DFT code, r²SCAN single point with band energies, 3 runs (6 atoms, 147 k-points): from 7 s (bands at 4 k-points) to 14 s (bands at 92 k-points) on 4 vCPUs (AMD EPYC), summing to 29 s.", "Our DFT code, HSE06 single point with band energies (6 atoms, 147 k-points, bands at 3 k-points): 72 s on 16 vCPUs (AMD EPYC).", "Our DFT code, r²SCAN DFPT Γ-point phonons, permittivity and Born charges with their ground state (6 atoms, 147 k-points, 1,176-point k-mesh for the density and further k-points of its own for the field's response): 53 s on 16 vCPUs (AMD EPYC).", "pydefect, finite-size charge corrections, 26 runs: 1 to 3 s each on 4 vCPUs, summing to 53 s.", "Our DFT code, HSE06 single point of the perfect supercell for the step to the valence-band top (54 atoms, 1 k-point): 27 s on 16 vCPUs (Intel Xeon).", "Our DFT code, HSE06 single point with band edges for the step to the valence-band top (6 atoms, 108 k-points): 19 s on 16 vCPUs (Intel Xeon).", "Its runs, timed or not, include those on the perfect crystal, and the semilocal search for the defect's structures."]}}